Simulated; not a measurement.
{"material": "amorphous SiO₂/largely crystalline HfO₂ with an oxide layer of 75% V and 25% La", "family": "dipole layers between amorphous silica and largely crystalline hafnia", "design": {"dopant": "La", "codopant": "V", "share": 75}, "added_cations_1e14_per_cm2": {"La": 1.81, "V": 5.44}, "method": "Learned potentials made this structure. NEP89 quenched the two films, and PET-MAD relaxed them, and then, with every mass set to 25 u, melted the middle of the stack at 5000 K, held it at 3200 K for 4.5 ps, cooled it to 1400 K in 9 ps and then to 100 K, and relaxed it. r²SCAN at 500 eV (PAW, Γ point, dipole correction) then relaxed it for up to 12 steps, towards 0.12 eV/Å. Atoms tagged 0 stayed where the potentials put them, and those tagged 2 moved as one body. The undoped stacks' and crystalline oxides' values were calculated beforehand in the DFT code, with the same PAW files. A threshold shift is the vacuum step of a blank, which is the same stack with a layer of HfO₂, less this stack's.", "check_against_measurements": "This method missed its check: for six elements, differences between mean shifts were 0.32 V off, where 0.25 was allowed and predicting no change gives 0.44. That supports a large change's direction, and not its size. The other quantities are unchecked. No measured shift was compared for V.", "limits": "There is no silicon channel, gate metal or fixed charge, and the layer was put at the interface by hand. The potentials have no explicit long-range electrostatics. PET-MAD's energies favour large dipoles more than r²SCAN's do, so it probably exaggerates differences between layers. The slab's free faces can set its gap. The melt's height is fixed by an assumed volume for each oxide, which the added thickness mostly repeats.", "note": "This is one small glass. Its step scatters from glass to glass by 0.6 to 1.2 V, depending on the layer, so only the mean of many is a prediction. A state's shares are as the DFT code divides it among the atoms, and another division would give other shares.", "zero_of_the_shifts": "The blank only adds HfO₂ to HfO₂, which should shift nothing, yet its vacuum step lies 0.26 ± 0.05 V from that of the stack with no layer, for an unknown cause. So the zero of these shifts is unsure by about that much, and those from the blank were mostly more negative than the measured ones.", "threshold_shift_of_all_cells_V": {"mean": -0.343, "standard_error": 0.073, "cells": 127, "mean_from_the_stack_with_no_layer": -0.077}, "r2SCAN": {"vacuum_step_hafnia_less_silica_eV": -1.822, "slab_gap_eV": 1.981, "highest_filled_state_shares": {"O": 0.92, "Si": 0.04, "Hf": 0.0, "V": 0.0, "La": 0.05}, "lowest_empty_state_shares": {"O": 0.27, "Si": 0.01, "Hf": 0.01, "V": 0.71, "La": 0.0}, "threshold_shift_V": -0.032, "largest_force_left_eV_per_angstrom": 0.09, "dopants": {"La": {"effective_coordination_number": 4.04, "oxygen_bond_angstrom": 2.326, "share_of_its_oxygens_on_Si": 0.5, "share_of_its_oxygens_on_Hf": 0.4}, "V": {"effective_coordination_number": 3.82, "oxygen_bond_angstrom": 1.721, "share_of_its_oxygens_on_Si": 0.22, "share_of_its_oxygens_on_Hf": 0.65}}, "Si_O_Si_bridges": 43, "oxygens_on_one_Si": 10, "O_O_bonds": 0}, "structure_from_the_learned_potentials": {"cell_angstrom": [10.5, 10.5, 30.0], "elements": "O O O O O O O O O O Si O O Si O Si O Si Si Si O O Si O Si Si O O O O O O O O O Si Si Si Si O O O O Si Si Si Si O O O O O O Si O Si Si Si O Si Si O O O Si O O O O O O O Hf O O Hf O O O Hf Hf O Hf O Hf Hf Hf Hf O Hf O O Hf O O O Hf Hf Hf O O O O O O O O O O O O Hf Hf O Hf Hf O O O Hf O O Hf O O O O O Hf O O O O O O Hf O O Hf O O O O Hf O O V O V O O V O O O La O V O O O O O O La O V O O V", "tags": "00000010100110011001011100111000000101111111001101010010101110101011111111121122221111221121212211222221111222121122121111112121212212212211222211111111111111111111111111", "positions_angstrom": [[5.554, 1.892, 6.25], [6.562, 4.452, 5.742], [10.26, 9.547, 7.688], [0.335, 1.472, 8.807], [4.855, 10.169, 7.615], [3.696, 0.195, 5.274], [10.072, 2.077, 14.973], [0.95, 10.071, 5.361], [0.835, 8.198, 11.932], [6.982, 8.707, 7.716], [5.445, 3.518, 6.545], [3.705, 6.826, 14.452], [5.436, 1.747, 10.462], [2.313, 3.588, 6.178], [0.058, 5.784, 7.953], [3.392, 7.496, 9.554], [3.485, 2.041, 12.233], [0.138, 5.9, 6.339], [1.889, 1.726, 8.41], [3.718, 5.434, 13.643], [4.656, 7.613, 8.52], [1.963, 7.199, 8.851], [2.242, 1.298, 12.888], [7.987, 3.707, 9.546], [2.177, 0.62, 5.734], [10.296, 10.442, 9.016], [7.539, 5.218, 12.448], [3.179, 8.81, 10.481], [3.453, 9.653, 15.945], [8.821, 9.131, 5.657], [3.919, 3.954, 6.087], [5.776, 3.847, 8.135], [0.394, 7.495, 5.989], [2.238, 0.575, 7.343], [6.264, 9.827, 5.474], [6.945, 8.755, 11.316], [7.304, 8.705, 6.102], [3.955, 2.235, 10.674], [0.758, 6.184, 9.302], [8.794, 5.547, 14.925], [8.819, 0.114, 9.591], [6.254, 5.54, 10.197], [2.512, 5.141, 12.569], [2.818, 5.005, 10.982], [7.601, 5.665, 6.185], [6.919, 4.729, 8.939], [10.0, 2.373, 13.417], [6.812, 10.042, 12.354], [7.612, 5.646, 7.807], [3.681, 6.312, 10.582], [9.173, 5.46, 5.738], [9.604, 4.062, 17.222], [2.057, 3.175, 7.726], [10.387, 9.056, 6.145], [0.854, 9.815, 10.028], [5.102, 0.3, 6.131], [6.208, 5.857, 11.784], [5.566, 8.991, 8.481], [1.414, 4.994, 10.177], [1.792, 9.284, 11.189], [8.869, 5.259, 13.329], [7.103, 7.134, 5.648], [6.195, 7.476, 11.937], [1.957, 2.213, 5.312], [9.891, 7.546, 11.581], [1.336, 4.87, 5.828], [6.14, 9.279, 10.0], [9.631, 3.878, 13.007], [3.746, 3.82, 10.47], [10.055, 6.802, 10.172], [2.856, 1.532, 9.69], [8.547, 8.442, 11.362], [10.448, 2.087, 16.935], [10.152, 6.746, 18.973], [1.183, 7.115, 21.134], [1.349, 7.158, 23.193], [1.648, 3.162, 16.719], [8.281, 1.37, 20.88], [8.349, 5.793, 24.669], [10.099, 4.493, 24.298], [4.852, 1.909, 23.196], [4.852, 5.79, 24.665], [10.28, 0.532, 20.504], [10.016, 1.826, 18.973], [3.183, 7.65, 16.233], [6.765, 5.504, 20.651], [6.597, 9.742, 24.295], [6.602, 4.497, 24.296], [1.526, 4.709, 20.453], [5.026, 7.957, 19.389], [6.598, 8.27, 22.903], [1.329, 1.713, 21.14], [1.348, 1.908, 23.198], [1.618, 10.006, 19.929], [1.348, 8.598, 24.718], [8.347, 0.54, 24.673], [4.924, 3.055, 18.64], [10.17, 5.62, 20.628], [10.097, 9.744, 24.296], [3.1, 3.019, 22.912], [10.099, 3.02, 22.91], [8.346, 8.599, 24.715], [4.853, 3.35, 24.723], [4.63, 7.721, 17.477], [8.833, 8.796, 17.242], [3.384, 1.921, 18.931], [1.137, 9.129, 14.789], [4.846, 0.54, 24.668], [10.099, 8.269, 22.906], [3.099, 8.271, 22.906], [5.0, 6.789, 21.101], [8.349, 7.158, 23.191], [3.081, 0.813, 20.499], [8.72, 4.33, 20.198], [4.848, 7.158, 23.192], [3.1, 4.493, 24.298], [6.86, 9.106, 19.665], [1.35, 5.789, 24.667], [6.612, 6.662, 19.078], [6.325, 0.335, 20.569], [5.336, 2.208, 16.68], [9.756, 9.189, 19.848], [8.069, 2.688, 19.126], [1.958, 5.849, 16.252], [8.35, 3.35, 24.723], [8.404, 6.806, 21.049], [10.096, 5.741, 22.711], [9.709, 6.573, 12.869], [8.349, 1.907, 23.198], [4.015, 4.551, 20.097], [1.348, 3.347, 24.726], [3.092, 0.492, 22.712], [4.862, 1.664, 21.154], [3.099, 5.742, 22.712], [10.095, 0.491, 22.713], [1.142, 8.166, 19.314], [4.849, 8.598, 24.719], [6.596, 0.492, 22.712], [8.359, 7.918, 18.892], [6.887, 0.82, 14.889], [1.346, 0.539, 24.67], [6.601, 5.742, 22.708], [6.602, 3.02, 22.909], [3.098, 9.745, 24.296], [4.48, 9.77, 20.19], [8.727, 9.392, 14.261], [6.901, 2.189, 16.106], [3.999, 4.476, 17.456], [2.764, 4.367, 16.308], [3.01, 7.008, 19.484], [8.769, 1.396, 12.841], [1.976, 10.351, 15.541], [7.302, 3.538, 15.188], [2.22, 10.305, 12.322], [2.378, 1.207, 14.497], [7.662, 1.771, 10.507], [7.036, 3.871, 17.618], [2.94, 5.651, 20.669], [3.542, 4.209, 14.734], [8.301, 1.73, 17.108], [1.036, 0.415, 16.872], [6.407, 1.463, 18.961], [0.819, 2.011, 12.568], [8.214, 6.281, 17.235], [9.986, 7.69, 15.813], [6.346, 3.69, 20.019], [8.221, 4.767, 16.578], [1.518, 8.143, 17.356], [5.053, 5.253, 12.735], [7.831, 0.097, 13.668]]}, "structure_after_r2SCAN": {"cell_angstrom": [10.5, 10.5, 30.0], "elements": "O O O O O O O O O O Si O O Si O Si O Si Si Si O O Si O Si Si O O O O O O O O O Si Si Si Si O O O O Si Si Si Si O O O O O O Si O Si Si Si O Si Si O O O Si O O O O O O O Hf O O Hf O O O Hf Hf O Hf O Hf Hf Hf Hf O Hf O O Hf O O O Hf Hf Hf O O O O O O O O O O O O Hf Hf O Hf Hf O O O Hf O O Hf O O O O O Hf O O O O O O Hf O O Hf O O O O Hf O O V O V O O V O O O La O V O O O O O O La O V O O V", "tags": "00000010100110011001011100111000000101111111001101010010101110101011111111121122221111221121212211222221111222121122121111112121212212212211222211111111111111111111111111", "positions_angstrom": [[5.554, 1.892, 6.25], [6.562, 4.452, 5.742], [10.26, 9.547, 7.688], [0.335, 1.472, 8.807], [4.855, 10.169, 7.615], [3.696, 0.195, 5.274], [10.019, 1.97, 15.003], [0.95, 10.071, 5.361], [0.839, 8.127, 11.898], [6.982, 8.707, 7.716], [5.445, 3.518, 6.545], [3.691, 6.707, 14.507], [5.439, 1.638, 10.388], [2.313, 3.588, 6.178], [0.058, 5.784, 7.953], [3.406, 7.463, 9.572], [3.577, 1.879, 12.248], [0.138, 5.9, 6.339], [1.889, 1.726, 8.41], [3.745, 5.338, 13.664], [4.656, 7.613, 8.52], [1.962, 7.153, 8.903], [2.324, 1.201, 12.952], [7.996, 3.712, 9.537], [2.177, 0.62, 5.734], [10.296, 10.442, 9.016], [7.573, 5.157, 12.47], [3.186, 8.768, 10.514], [3.453, 9.616, 16.396], [8.821, 9.131, 5.657], [3.919, 3.954, 6.087], [5.776, 3.847, 8.135], [0.394, 7.495, 5.989], [2.238, 0.575, 7.343], [6.264, 9.827, 5.474], [6.994, 8.708, 11.298], [7.304, 8.705, 6.102], [3.982, 2.153, 10.68], [0.787, 6.089, 9.314], [8.781, 5.499, 14.972], [8.833, 0.09, 9.626], [6.281, 5.537, 10.216], [2.548, 5.084, 12.573], [2.874, 4.944, 10.985], [7.601, 5.665, 6.185], [6.919, 4.729, 8.939], [10.061, 2.355, 13.462], [6.931, 10.006, 12.341], [7.612, 5.646, 7.807], [3.716, 6.263, 10.579], [9.173, 5.46, 5.738], [9.638, 3.908, 17.166], [2.057, 3.175, 7.726], [10.387, 9.056, 6.145], [0.866, 9.789, 10.005], [5.102, 0.3, 6.131], [6.247, 5.829, 11.809], [5.566, 8.991, 8.481], [1.494, 4.886, 10.137], [1.776, 9.238, 11.173], [8.889, 5.228, 13.376], [7.103, 7.134, 5.648], [6.253, 7.449, 11.979], [1.957, 2.213, 5.312], [9.905, 7.454, 11.582], [1.336, 4.87, 5.828], [6.153, 9.228, 10.009], [9.711, 3.875, 13.093], [3.834, 3.753, 10.556], [10.078, 6.605, 10.244], [2.833, 1.531, 9.704], [8.585, 8.359, 11.3], [10.415, 1.913, 16.957], [10.033, 6.408, 19.062], [1.082, 6.735, 21.206], [1.244, 6.756, 23.256], [1.664, 2.909, 16.675], [8.186, 1.008, 20.938], [8.244, 5.39, 24.732], [9.994, 4.09, 24.361], [4.746, 1.506, 23.259], [4.746, 5.387, 24.728], [10.182, 0.192, 20.535], [9.94, 1.508, 19.002], [3.028, 7.508, 16.241], [6.656, 5.161, 20.7], [6.492, 9.339, 24.358], [6.497, 4.094, 24.359], [1.393, 4.332, 20.525], [4.908, 7.593, 19.436], [6.493, 7.867, 22.966], [1.235, 1.332, 21.202], [1.243, 1.505, 23.26], [1.507, 9.659, 19.946], [1.243, 8.196, 24.781], [8.242, 0.137, 24.735], [4.816, 2.662, 18.708], [10.05, 5.264, 20.691], [9.992, 9.341, 24.359], [2.995, 2.616, 22.974], [9.994, 2.617, 22.973], [8.241, 8.196, 24.778], [4.748, 2.947, 24.785], [4.452, 7.442, 17.542], [8.729, 8.586, 17.349], [3.287, 1.515, 18.957], [1.541, 8.732, 14.953], [4.741, 0.137, 24.731], [9.994, 7.866, 22.969], [2.994, 7.868, 22.969], [4.891, 6.396, 21.154], [8.244, 6.755, 23.254], [2.979, 0.428, 20.55], [8.622, 3.966, 20.249], [4.743, 6.755, 23.254], [2.995, 4.09, 24.361], [6.737, 8.756, 19.714], [1.245, 5.386, 24.729], [6.5, 6.313, 19.126], [6.224, -0.026, 20.622], [5.343, 1.971, 16.714], [9.659, 8.832, 19.939], [7.981, 2.332, 19.185], [2.045, 5.611, 16.334], [8.245, 2.948, 24.785], [8.287, 6.44, 21.119], [9.991, 5.338, 22.773], [9.697, 6.572, 12.937], [8.244, 1.504, 23.26], [3.871, 4.143, 20.164], [1.243, 2.944, 24.788], [2.986, 0.089, 22.774], [4.759, 1.303, 21.198], [2.994, 5.34, 22.774], [9.99, 0.088, 22.775], [1.034, 7.799, 19.395], [4.744, 8.195, 24.782], [6.491, 0.089, 22.774], [8.254, 7.602, 18.945], [6.987, 0.775, 14.838], [1.241, 0.136, 24.733], [6.496, 5.339, 22.771], [6.497, 2.618, 22.971], [2.992, 9.342, 24.359], [4.379, 9.396, 20.28], [8.918, 9.429, 14.246], [6.903, 2.09, 16.145], [4.002, 4.13, 17.52], [2.812, 4.12, 16.322], [2.899, 6.622, 19.563], [8.868, 1.398, 12.779], [2.092, 10.187, 15.642], [7.28, 3.477, 15.234], [2.121, 10.241, 12.349], [2.55, 0.986, 14.547], [7.659, 1.768, 10.466], [7.087, 3.593, 17.644], [2.818, 5.262, 20.732], [3.592, 4.082, 14.733], [8.278, 1.517, 17.129], [0.881, 0.167, 16.772], [6.331, 1.105, 19.005], [0.96, 2.048, 12.738], [8.123, 6.084, 17.29], [9.901, 7.658, 15.827], [6.244, 3.354, 20.038], [8.212, 4.59, 16.593], [1.356, 7.824, 17.44], [5.097, 5.225, 12.768], [7.961, 0.09, 13.63]]}, "run_times": ["melt and quench of 2 cells with the learned potential PET-MAD, 64 runs (170 atoms): 3,049 to 9,246 s each on 4 vCPUs (AMD EPYC).", "r²SCAN relaxation, 128 runs (170 atoms): 120 to 1,245 s each on 16 vCPUs (AMD EPYC, Intel Xeon).", "HSE06 single point, 4 runs (170 atoms): 857 to 1,393 s each on 16 vCPUs (AMD EPYC, Intel Xeon)."]}